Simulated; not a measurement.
{"formula": "LaSc3Co", "space_group": "Pm-3m", "property": "orbital make-up of the electronic states", "method": {"name": "r²SCAN, with Löwdin's projections of the states", "program": "our DFT code", "known_error": "In our tests on 61 crystals, our DFT code and VASP agreed within 0.05 eV on a centre and 1 point on a share nine times in ten, but another choice of orbitals often changes a share by 10 to 60% of itself, and typically moves a centre by 0.1 eV, or by 0.3 for an early metal's d and 0.7 for a metal's p."}, "notes": ["Our DFT code projects the states on free atoms' orbitals, made orthogonal by Löwdin's method, and our own script averages over energy, so counts and shares are approximate.", "A shell's centre is the mean energy of the middle 80% of its filled states, over all its element's atoms, and its marks are the means around their 10% and 90% points. Its count includes its share of the bonds, so a formally empty shell has one too.", "Energies are from the Fermi level, and states are counted down to −12 eV, or −17 for La 5d and Sc 3d. A shell may have gaps between its marks, so its centre is a mean and needn't be a level. Weight in a distant band can pull a mark far out, and the centre too.", "Densities of states are of both spins, and are converged to about 5%, except beside narrow peaks and in dips. Those at the Fermi level are averaged over about 0.1 eV, so beside a steep edge they take in its tail.", "The rest of the states lies in shells that aren't named, such as most elements' outer s, or in no orbital, as between the atoms. Most metals' empty p shells aren't projected on, so their neighbours' counts and shares take in part of that weight.", "The d shells of La and Sc are wide enough to take in part of the neighbours' states, so their weight in the filled states and at the Fermi level can be too high.", "The f shell of La is empty in the free atom, so its count is mixed in from other states, and its weight in the filled states and at the Fermi level depends much on the projection.", "The remaining notes are on the crystal's structure and ground state.", "r²SCAN puts the magnetic metals Cr, Fe and Co too low in energy beside many of their compounds, so one that has been made can seem unstable, most of all where that element is among its competing phases."], "values": {"filled_shells": {"La 5d": {"electrons_per_atom": 2.7, "centre_eV": -1.18, "lower_mark_eV": -2.6, "upper_mark_eV": -0.2}, "La 4f": {"electrons_per_atom": 0.1, "centre_eV": -0.72, "lower_mark_eV": -2.1, "upper_mark_eV": -0.1}, "Sc 3d": {"electrons_per_atom": 1.7, "centre_eV": -1.42, "lower_mark_eV": -2.5, "upper_mark_eV": -0.2}, "Co 3d": {"electrons_per_atom": 8.0, "centre_eV": -2.03, "lower_mark_eV": -2.4, "upper_mark_eV": -1.4}}, "states_at_the_fermi_level_per_eV_per_atom": 0.98, "mean_states_per_eV_per_atom_in_ranges_from_the_fermi_level": {"−1.5 to 0 eV": 0.89, "−0.3 to 0 eV": 1.0, "0 to 0.3 eV": 1.09, "0 to 1.5 eV": 1.38}, "shares_at_the_fermi_level_percent": {"Sc 3d": 50, "La 5d": 27, "Co 3d": 9, "La 4f": 3, "the rest": 12}, "states_at_the_fermi_level_per_eV_per_atom_of_its_element": {"La 5d": 1.3, "La 4f": 0.14, "Sc 3d": 0.81, "Co 3d": 0.43}}, "structure": {"cell": {"a": 4.975}, "sites": [["La", "1a", 0, 0, 0], ["Sc", "3c", 0, 0.5, 0.5], ["Co", "1b", 0.5, 0.5, 0.5]], "relaxed_in": "r²SCAN", "starting_structure": "a calculated one from the Alexandria database"}, "ground_state": {"method": "r²SCAN", "program": "our DFT code", "energy_above_hull_meV_per_atom": 53, "magnetic_order": "none"}, "notes_on_the_results": {"notes": ["Within 1.5 eV of the Fermi level the density of states, per eV and atom and averaged over about 0.1 eV, is highest (2.07) at +1.15 eV. Within 1.5 eV of the Fermi level it is lowest (0.48) at −0.95 eV."]}, "run_times": {"this_property": ["Our DFT code, r²SCAN single point with density of states (5 atoms, 7×7×7 k-mesh, 13×13×13 k-mesh for the density of states): 12 s on 4 vCPUs (AMD EPYC)."]}}